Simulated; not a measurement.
{"formula": "RbNb3O8", "space_group": "Pmmn", "property": "relaxed structure and formation energy", "method": {"name": "r²SCAN", "program": "dft", "known_error": "On oxides and halides in our tests, it missed measured formation enthalpies by 0.07 eV per atom and volumes by 1% on average. Its competing phases and elements may have used any of our builds. Put on one zero, their energies agreed within 0.13 meV per atom in nine of ten, but about one magnetic run in fifty ended in another state."}, "notes": ["A learned potential took the relaxation's first steps, and DFT finished it. No distortion of lower symmetry was looked for, except any that an order of spins or orbitals brings, so the crystal may be unstable against one.", "The hull is built from a list of measured and predicted phases of these elements, in the same method. Most of those were relaxed by a learned potential and then loosely by DFT, which in a few left the potential's cell as it was.", "In our tests the cohesive energies of 22 transition metals missed by 0.4 eV per atom on average, and a compound carries its elements' errors in proportion.", "A label such as Nb1 counts that element's sites, in the structure's order.", "The formation energy is relative to bcc Rb, bcc Nb and O₂ molecules.", "In a wide-gap oxide of Ti, V, Nb, Ta, Mo or W, the gap in r²SCAN is typically 0 to 15% below the measured edge of absorption, by our tests."], "values": {"formation_energy_eV_per_atom": -2.848, "energy_above_hull_meV_per_atom": 0, "cohesive_energy_eV_per_atom": 6.41, "band_gap_eV": 3.09, "gap_is_direct": false, "least_direct_gap_eV": 3.33, "density_g_per_cm3": 4.2, "volume_Å3_per_atom": 16.2, "magnetic_order": "none", "dimensions_of_bonding": 3, "is_polar": false, "nearest_neighbours_Å": {"Nb–O": 1.75, "Rb–O": 2.79}, "neighbours": {"Rb": "7 O (1 at 2.79, 4 at 2.85 and 2 at 3.59 Å)", "Nb1": "6 O (2 at 1.81, 2 at 1.98 and 2 at 2.29 Å) [NbO₆ octahedron, uneven bonds, angles 77 to 101°]", "Nb2": "6 O (5 at 1.75 to 2.06 and 1 at 2.48 Å) [NbO₆ octahedron, uneven bonds, angles 72 to 108°]", "O1": "4 Nb (2 at 1.98 and 2 at 2.48 Å, the nearest two 147° apart)", "O2": "2 Nb at 1.94 Å (124° apart) and 1 Rb at 2.79 Å", "O3": "1 Nb at 1.75 Å and 3 Rb (2 at 2.85 and 1 at 3.59 Å)", "O4": "3 Nb (2 at 2.00 and 1 at 2.29 Å, the nearest two 143° apart)", "O5": "2 Nb at 1.81 and 2.06 Å (174° apart)"}, "shortest_distances_of_other_pairs_Å": {"Nb–Nb": 3.44, "Rb–Rb": 3.8}, "lowest_mixture_of_other_formulas": [{"formula": "RbNb5O13", "space_group": "Pbcm", "share_of_atoms": 0.792, "formation_energy_eV_per_atom": -2.875, "structure_is_by_analogy": true}, {"formula": "RbNbO3", "space_group": "P-1", "share_of_atoms": 0.208, "formation_energy_eV_per_atom": -2.728, "structure_is_from": "the Materials Project"}], "energy_above_that_mixture_meV_per_atom": -3}, "structure": {"origin_choice": 2, "cell": {"a": 3.804, "b": 9.122, "c": 11.204}, "sites": [["Rb", "2a", 0.25, 0.25, 0.0524], ["Nb", "2b", 0.25, 0.75, 0.4882], ["Nb", "4e", 0.25, 0.0617, 0.7222], ["O", "2a", 0.25, 0.25, 0.5622], ["O", "2a", 0.25, 0.25, 0.8036], ["O", "4e", 0.25, 0.5524, 0.8476], ["O", "4e", 0.25, 0.5939, 0.3279], ["O", "4e", 0.25, 0.5961, 0.5907]], "relaxed_in": "r²SCAN", "before_relaxation": {"source": "a guess, made by putting other elements into another crystal's structure, and relaxing or resizing it with learned potentials", "space_group": "Pmmn", "origin_choice": 2, "cell": {"a": 3.781, "b": 9.209, "c": 11.143}, "sites": [["Rb", "2a", 0.25, 0.25, 0.054], ["Nb", "2b", 0.25, 0.75, 0.491], ["Nb", "4e", 0.25, 0.0635, 0.723], ["O", "2a", 0.25, 0.25, 0.5612], ["O", "2a", 0.25, 0.25, 0.8048], ["O", "4e", 0.25, 0.5496, 0.849], ["O", "4e", 0.25, 0.5948, 0.3286], ["O", "4e", 0.25, 0.5967, 0.5929]]}}, "notes_on_the_results": {"notes": ["Through its 6 O, Nb1 shares edges with 4 Nb, and corners with 4 Nb (Nb–O–Nb 147 to 174°). Through its 6 O, Nb2 shares edges with 3 Nb, and corners with 3 Nb (Nb–O–Nb 143 to 174°). That count leaves out Rb.", "Another structure of this formula, one built by analogy with a form of KNb₃O₈, in space group Cmcm, lies 4 meV per atom below the crystal, which counts as a tie, and its volume is about 3% smaller.", "The relaxed crystal is itself among the listed phases, one built by analogy with a form of NaNb₃O₈.", "No moments survive from a start with parallel spins.", "The band gap is indirect, from the zone-boundary point k = (0.5, 0.5, 0.5) to the zone-boundary point k = (0, 0, 0.5). The least direct gap lies at Γ. Here k is in the reciprocal axes of the conventional cell."]}, "run_times": {"relaxation_and_ground_state": ["The learned potential PET-MAD, first guess at the structure, which DFT may not use (24 atoms): 7 s on 4 vCPUs (AMD EPYC).", "r²SCAN single point (24 atoms, 24 k-points, spin-polarised): 23 s on 4 vCPUs (Intel Xeon).", "r²SCAN single point (24 atoms, 108 k-points): 14 s on 16 vCPUs (Intel Xeon).", "r²SCAN relaxation (24 atoms, 24 k-points, 7 steps): 17 s on 16 vCPUs (Intel Xeon).", "r²SCAN single point with band energies, 2 runs (24 atoms, 24 k-points): 11 s (bands at 30 k-points) and 24 s (bands at 68 k-points) on 16 vCPUs (Intel Xeon).", "r²SCAN single point with band energies (24 atoms, 24 k-points, bands at 10 k-points): 35 s on 4 vCPUs (Intel Xeon).", "Together these used 22 vCPU-minutes."]}}